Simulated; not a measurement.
{"formula": "Ca2RhIrSi2", "space_group": "Ibam", "property": "electric field gradients and quadrupole couplings", "method": {"name": "r²SCAN", "program": "dft", "known_error": "These runs use's own PAW data, which differ from the ground state's."}, "notes": ["The gradients are for atoms at rest. Vzz is the tensor's principal value of largest size. A coupling is the size of eQVzz/h, for the isotope's tabulated quadrupole moment Q (Stone, IAEA, INDC(NDS)-0833, 2021).", "Spin–orbit coupling is left out, which can move the gradients at and beside Ir. In our tests it moved some heavy elements' by next to nothing, and Bi's in Bi₂Se₃ by over half."], "caution": "Some of these results are doubtful; see the notes after them.", "structure": {"cell": {"a": 5.814, "b": 13.91, "c": 5.813}, "sites": [["Ca", "8j", 0.2473, 0.1652, 0], ["Rh", "4a", 0, 0, 0.25], ["Ir", "4b", 0.5, 0, 0.25], ["Si", "8j", 0.2477, 0.408, 0]], "relaxed_in": "r²SCAN", "starting_structure": "a calculated one from the Alexandria database"}, "values": {"sites": {"Ca": {"Vzz_1e21_V_per_m2": -0.99, "asymmetry": 0.0, "isotope": "43Ca", "quadrupole_coupling_size_MHz": 0.978, "highest_NQR_line_MHz": 0.21}, "Rh": {"Vzz_1e21_V_per_m2": -1.15, "asymmetry": 0.57}, "Ir": {"Vzz_1e21_V_per_m2": 5.76, "asymmetry": 0.37, "Vzz_axis": "along b", "isotope": "191Ir", "quadrupole_coupling_size_MHz": 114, "highest_NQR_line_MHz": 58.1}, "Si": {"Vzz_1e21_V_per_m2": -0.76, "asymmetry": 0.38}}}, "ground_state": {"method": "r²SCAN", "program": "dft", "energy_above_hull_meV_per_atom": 25, "magnetic_order": "none"}, "notes_on_the_results": {"notes": ["By Löwdin's projections in the DFT code, Ir's d orbitals hold 8.10 electrons, and dxy + dx²−y² − (dxz + dyz)/2 − dz² is −0.17, with z along the axis of Vzz. These counts move charge from anions to cations, so they compare only between sites with like neighbours, and to about 0.03 electron. A positive imbalance makes Vzz more positive, but uneven p orbitals, which aren't counted, often outweigh it.", "The gradient at Ir is less sure than the known error says.", "At Ca, Rh and Si, a coarser mesh of k-points may change the gradient by up to a quarter, or by 0.04 × 10²¹ V/m² where it is small."]}, "run_times": {"this_property": ["r²SCAN single point with electric field gradients (12 atoms, 864 k-points): 2.5 min on 4 vCPUs (Intel Xeon).", "r²SCAN single point with electric field gradients on a coarser k-mesh as a check (12 atoms, 432 k-points): 61 s on 4 vCPUs (Intel Xeon).", "r²SCAN single point (12 atoms, 432 k-points): 11 s on 16 vCPUs (AMD EPYC).", "Together these used 17 vCPU-minutes."]}}